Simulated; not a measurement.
{"formula": "C28H10F10", "space_group": "P-1", "property": "band gap", "method": {"name": "HSE06, without phonons or spin–orbit coupling, but for the values that name the coupling", "program": "dft", "known_error": ""}, "notes": ["Coordinates of k are in the reciprocal axes of the conventional cell."], "structure": {"cell": {"a": 5.948, "b": 7.314, "c": 12.441, "alpha": 85.68, "beta": 84.62, "gamma": 85.02}, "sites": [["C", "2i", 0.0226, 0.0127, 0.0451], ["C", "2i", 0.0221, 0.5129, 0.0453], ["C", "2i", 0.0598, 0.3722, 0.6676], ["C", "2i", 0.0564, 0.854, 0.6711], ["C", "2i", 0.0686, 0.0385, 0.1511], ["C", "2i", 0.0688, 0.5373, 0.1523], ["C", "2i", 0.0946, 0.8744, 0.7771], ["C", "2i", 0.1021, 0.388, 0.774], ["C", "2i", 0.1507, 0.0812, 0.3659], ["C", "2i", 0.1528, 0.5711, 0.3671], ["C", "2i", 0.2757, 0.9743, 0.191], ["C", "2i", 0.2837, 0.4829, 0.1875], ["C", "2i", 0.316, 0.9938, 0.2971], ["C", "2i", 0.324, 0.4995, 0.2942], ["H", "2i", 0.1932, 0.3157, 0.6113], ["H", "2i", 0.1847, 0.5836, 0.4505], ["H", "2i", 0.2666, 0.3434, 0.8016], ["H", "2i", 0.4162, 0.4271, 0.1305], ["H", "2i", 0.4896, 0.4551, 0.3208], ["F", "2i", 0.2163, 0.7724, 0.6045], ["F", "2i", 0.1914, 0.1038, 0.4671], ["F", "2i", 0.2931, 0.8088, 0.8114], ["F", "2i", 0.4375, 0.8917, 0.1264], ["F", "2i", 0.4877, 0.0716, 0.6657]], "relaxed_in": "r²SCAN+rVV10", "starting_structure": "a measured one from the Crystallography Open Database"}, "values": {"band_gap_eV": 3.2, "gap_type": "indirect, but nearly direct", "valence_top_at": "Γ", "conduction_bottom_at": "zone-boundary point k = (0, 0, 0.5)", "least_direct_gap_eV": 3.23, "least_direct_gap_at": "zone-boundary point k = (0, 0, 0.5)", "band_gap_with_spin_orbit_eV": 3.2}, "ground_state": {"method": "r²SCAN+rVV10", "program": "dft", "energy_above_hull_meV_per_atom": 416, "band_gap_eV": 2.62, "magnetic_order": "none"}, "notes_on_the_results": {"notes": ["At their nearest, the two edges' k-points lie 0.25 Å⁻¹ apart.", "Spin–orbit coupling doesn't change the gap in r²SCAN on this structure, and so is taken not to change HSE06's.", "The remaining notes are on the crystal's structure and ground state.", "Its volume ends 6% smaller than in the measured structure from which it began. The calculation leaves out thermal and zero-point expansion."]}, "run_times": {"this_property": ["HSE06 single point with band energies (48 atoms, 24 k-points, bands at 4 k-points): 33 s on 32 vCPUs (Intel Xeon).", "r²SCAN single point, 2 runs (48 atoms): 10 s (24 k-points) and 15 s (80 k-points) on 16 vCPUs.", "r²SCAN single point with band energies, 2 runs (48 atoms, 24 k-points): 21 s (bands at 30 k-points) and 49 s (bands at 103 k-points) on 16 vCPUs (Intel Xeon).", "r²SCAN+SOC single point with band energies (48 atoms, 24 k-points, with a search for the band edges over many further k-points): 26 s on 16 vCPUs (Intel Xeon).", "Together these used 50 vCPU-minutes.", "Of these, the runs added for a study of the band edges with spin–orbit coupling (methods run: r²SCAN, r²SCAN+SOC) used 32 vCPU-minutes.", "A calculation may also rest on runs that weren't added for it."]}}